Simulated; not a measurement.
{"formula": "SbAs3Se6", "space_group": "P2_1/m", "property": "point defect", "of": {"defect": "Se on Sb's site"}, "method": {"name": "r²SCAN+rVV10 supercell at one k-point, searched from several starting structures in PBEsol, corrected for its size, and set against HSE06's band edges", "program": "VASP 6.6.1, with our DFT code for the band edges and the permittivity, and pydefect 0.10.1 for the correction", "known_error": "This sort of defect wasn't checked systematically, but donors' levels deeper than 0.1 eV were 0.4 eV from measured ones on average, and anion vacancies' 0.6 eV; formation energies were 0.5 eV off for Schottky and Frenkel pairs, nearly all in halides, and a like calculation of neutral oxygen vacancies was 0.8 eV off."}, "notes": ["Charges from +1 to −1 were calculated, in a supercell of 60 atoms whose images lie 11.4 Å apart. There, at one mean-value k-point, away from Γ, VASP relaxed nine defect structures with PBEsol, and then, with r²SCAN+rVV10, the best at each charge that the defect held. A relaxation stops, often at its first step in the second functional, once it is predicted to gain under 4 meV more in the first or 8 meV in the second, and that gain is counted. One that runs out of steps may have up to 50 meV left. The size correction (after Kumagai and Oba) uses a static permittivity of 16 to 118 by axis.", "Only the nearest neighbours are listed, so longer bonds may be left out.", "The remaining notes are on the crystal's structure and ground state.", "Without spin–orbit coupling, a narrow gap in r²SCAN+rVV10 of a compound of Sb, Te, Hg or Tl can be too wide as well as too narrow."], "structure": {"cell": {"a": 11.642, "b": 3.809, "c": 12.126, "beta": 107.32}, "sites": [["Sb", "2e", 0.1679, 0.25, 0.4781], ["As", "2e", 0.3645, 0.25, 0.947], ["As", "2e", 0.5882, 0.25, 0.6299], ["As", "2e", 0.9143, 0.25, 0.1488], ["Se", "2e", 0.14, 0.25, 0.9928], ["Se", "2e", 0.2532, 0.25, 0.2959], ["Se", "2e", 0.5602, 0.25, 0.8944], ["Se", "2e", 0.6041, 0.25, 0.437], ["Se", "2e", 0.7385, 0.25, 0.2149], ["Se", "2e", 0.984, 0.25, 0.6312]], "relaxed_in": "r²SCAN+rVV10", "starting_structure": "a calculated one from the Alexandria database"}, "values": {"host_band_gap_eV": 0.94, "stable_charges": [1, -1], "transition_levels": [{"charges": "+1/-1", "above_valence_band_eV": 0.19, "below_conduction_band_eV": 0.75}], "formation_energy_with_fermi_level_at_valence_band_top_eV": {"+1": 0.49, "-1": 0.88}, "formation_energy_with_fermi_level_in_mid_gap_eV": 0.41, "growth_for_these_energies": {"favours_the_defect": "most", "chemical_potentials_from_elements_at_0_K_eV": {"Se": -0.01, "Sb": -0.71}, "in_equilibrium_with": ["the phases into which the crystal would decompose, in its place", "solid As₂Se₃ from the Materials Project", "solid SbSe₂ (structure by analogy)"]}, "opposite_growth": {"chemical_potentials_from_elements_at_0_K_eV": {"Se": -0.23, "Sb": -0.38}, "in_equilibrium_with": ["the phases into which the crystal would decompose, in its place", "elemental As", "solid Sb₂Se₃ from the Materials Project"], "adds_to_formation_energy_eV": 0.54}}, "ground_state": {"method": "r²SCAN+rVV10", "program": "our DFT code", "energy_above_hull_meV_per_atom": 27, "magnetic_order": "none"}, "notes_on_the_results": {"notes": ["Aligned by the mean electrostatic potential, HSE06's valence-band top lies 0.15 eV below r²SCAN+rVV10's, and its conduction-band bottom 0.18 eV above r²SCAN+rVV10's, whose gap is 0.62 eV with the supercell's settings. These values leave out spin–orbit coupling, which narrows the ground state's gap by 0.02 eV. Unless it is said below, a deep level stays put while those edges move, so its depth changes by that edge's shift.", "The level (+1/−1) takes more than one electron at once (negative U), and there the charge 0 lies 0.19 eV higher by a hydrogen-like estimate.", "At a charge of +1, it has 5 Se at 2.37 to 3.27 Å, where Sb had 6 Se at 2.67 to 3.22 Å (of which 1 Se is now 3.49 Å away), and lies 0.5 Å off the site. At a charge of −1, it has 5 Se at 2.37 to 3.33 Å, where Sb had 6 Se at 2.67 to 3.22 Å (of which 1 Se is now 3.34 Å away), and lies 0.4 Å off the site.", "These energies put the crystal 27 meV per atom above its competing phases of other formulas, which is within the functional's error, so it is taken as level with them, which narrows the chemical potentials' range or fixes them.", "With the Fermi level less than 0.06 eV below the conduction-band bottom its energy is below zero, so it would form until it had pushed the Fermi level back."]}, "run_times": {"this_property": ["Our DFT code, r²SCAN single point (20 atoms, 18 k-points): 13 s on 4 vCPUs (AMD EPYC).", "Our DFT code, r²SCAN single point (20 atoms, 72 k-points): 13 s on 16 vCPUs (AMD EPYC).", "Our DFT code, r²SCAN single point with band energies, 3 runs (20 atoms, 48 k-points): from 11 s (bands at 24 k-points) to 31 s (bands at 92 k-points) on 16 vCPUs (AMD EPYC), summing to 55 s.", "Our DFT code, r²SCAN single point with band energies (20 atoms, 42 k-points, bands at 4 k-points): 30 s on 4 vCPUs (AMD EPYC).", "Our DFT code, HSE06 single point with band energies (20 atoms, 36 k-points, bands at 5 k-points): 81 min on 32 vCPUs (AMD EPYC).", "Our DFT code, r²SCAN DFPT Γ-point phonons, permittivity and Born charges with their ground state (20 atoms, 72 k-points, further k-points of its own for the field's response): 9.3 min on 16 vCPUs (AMD EPYC).", "Our DFT code, r²SCAN DFPT Γ-point phonons with their ground state (20 atoms, 320 k-points): 11 min on 16 vCPUs (AMD EPYC).", "pydefect, finite-size charge corrections, 8 runs: 2 to 3 s each on 4 vCPUs (Intel Xeon), summing to 17 s.", "Its runs, timed or not, include those on the perfect crystal, and any on an element, but not those behind its hull of competing phases."]}}